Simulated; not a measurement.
{"formula": "Ba3CaTiWO9", "space_group": "P6_3mc", "property": "band gap under pressure", "method": {"name": "r²SCAN, from cells of slightly less and more volume with the shape and atoms relaxed, at 0 K", "program": "dft", "known_error": "In our tests of r²SCAN on nine mostly stiff crystals without moments, the gap's dE/d ln V was on average 1.0 eV from the measured one and its dE/dP 7 meV per GPa, though a soft crystal's error per GPa can be many times that."}, "notes": ["The slopes leave out spin–orbit coupling, which can change them.", "The remaining notes are on the crystal's structure and ground state.", "In a wide-gap oxide of Ti, V, Nb, Ta, Mo or W, the gap in r²SCAN is typically 0 to 15% below the measured edge of absorption, by our tests."], "caution": "Some of these results are doubtful; see the notes after them.", "structure": {"cell": {"a": 5.927, "c": 14.751}, "sites": [["Ba", "2a", 0, 0, 0], ["Ba", "2b", "1/3", "2/3", 0.1365], ["Ba", "2b", "1/3", "2/3", 0.8444], ["Ca", "2a", 0, 0, 0.2436], ["Ti", "2b", "1/3", "2/3", 0.5977], ["W", "2b", "1/3", "2/3", 0.4038], ["O", "6c", 0.1749, 0.8251, 0.6527], ["O", "6c", 0.1781, 0.8219, 0.3379], ["O", "6c", 0.4817, 0.5183, 0.4902]], "relaxed_in": "r²SCAN", "starting_structure": "a calculated one from the Materials Project"}, "values": {"gap_slope_with_pressure_meV_per_GPa": -5.2, "gap_slope_with_log_volume_eV": 0.56, "least_direct_gap_slope_with_log_volume_eV": 0.56, "hydrostatic_bulk_modulus_GPa": 107}, "ground_state": {"method": "r²SCAN", "program": "dft", "energy_above_hull_meV_per_atom": 20, "band_gap_eV": 3.4, "band_gap_with_spin_orbit_eV": 3.32, "magnetic_order": "none"}, "notes_on_the_results": {"notes": ["With 2% less and more volume (steps of 0.02 in ln V), and the shape and atoms relaxed, the pressure changes by +2.24 and −2.02 GPa, which is a bulk modulus of 107 GPa. Each 1% of volume changes a by 0.30% and c by 0.39%.", "The r²SCAN gap changes by −12 meV when squeezed and by +11 meV when stretched, so dE/d ln V is 0.56 eV and dE/dP is −5.2 meV per GPa.", "The gap stays direct, so the least direct gap has nearly the same slope.", "Its elastic constants didn't settle whether the structure is mechanically stable, and these results are for it with its symmetry kept.", "A slope of under 1 eV in the volume is within the method's error, so even its sign is unsure."]}, "run_times": {"this_property": ["r²SCAN relaxation in a fixed cell, 5 runs (30 atoms, 147 k-points): from 24 s (2 steps) to 50 s (6 steps) on 16 vCPUs (AMD EPYC), summing to 3.0 min.", "r²SCAN single point with band energies, 3 runs (30 atoms, 32 k-points, bands at 20 k-points): 13 to 19 s each on 16 vCPUs (AMD EPYC), summing to 45 s.", "Together these used 59 vCPU-minutes."]}}